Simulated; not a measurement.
{"formula": "TiB", "space_group": "Pnma", "property": "barrier to an atom's migration", "of": {"atom": "B", "mechanism": "vacancy", "path": "the easiest"}, "method": {"name": "r²SCAN in a supercell, on paths from nudged elastic bands in the learned potential PET-MAD", "program": "The DFT code, with UPET 0.3.1 and ASE 3.30 for the paths"}, "notes": ["The barrier is the least energy, above the lowest form of one isolated vacancy, at which the hops that were found join into an endless path. The energy to make the vacancy, its binding to other defects, and zero-point motion are left out.", "The supercell has 64 atoms and repeats every 9.1 Å, with the crystal's lattice held. The vacancy is neutral, since the crystal is a metal.", "The potential's own values and the size corrections come from structures that the learned potential PET-MAD relaxed and DFT didn't. The potential was trained on r²SCAN.", "Each energy has its own size correction, for the strain between the defect and its periodic copies, which the potential finds in a cell of 256 atoms.", "Fixed settings of the search for hops, unless a run says otherwise: BFGS relaxes the defect's forms to 0.015 eV/Å or for 150 steps, whichever comes first. A band starts with 5 to 9 images between its ends, and has springs of 1 eV/Å² and the improved tangent. FIRE moves it to 0.3 eV/Å or for 25 steps, and then, with its top image climbing and looser limits for the others, to 0.04 eV/Å or for 80 steps. A band that passes a resting place is split there. A top image that hasn't settled is then moved on its own, by BFGS. A hop is given up if its ends relax to other places, if over 0.12 eV/Å is left on its top image, or if an atom jumps over 2.2 Å between images. In a larger cell BFGS relaxes each form and saddle to 0.01 eV/Å or for 110 steps, with a saddle kept from moving along its band. Any band still running 120 minutes into the search is stopped, and so is any relaxation at 180 minutes.", "Fixed settings of DFT's correction of a hop: it takes up to 10 quasi-Newton steps, which start from the potential's force constants and move no atom over 0.2 Å. They end once the next is predicted to change the energy by under 0.02 eV, or 0.06 after the last that is allowed, and that change is added. A saddle whose first forces reach 0.15 eV/Å (rms) is also tested by a step off it, if any step is left."], "caution": "Some of these results are doubtful; see the notes after them.", "structure": {"cell": {"a": 6.102, "b": 3.048, "c": 4.557}, "sites": [["Ti", "4c", 0.1776, 0.25, 0.1225], ["B", "4c", 0.0301, 0.25, 0.5995]], "relaxed_in": "r²SCAN", "starting_structure": "a measured one from the Crystallography Open Database"}, "values": {"barrier_eV": 1.79, "path_crosses_the_crystal": "along b", "hops_calculated_in_DFT": [{"between": "two B sites", "length_Å": 1.81, "saddle_above_the_lowest_form_eV": 1.79}], "neighbours_of_the_moving_atom": {"at_the_limiting_saddle": "4 Ti at 2.25 Å and 2 B at 2.41 Å", "nearest_other_atom_there": "Ti at 3.01 Å", "nearest_Ti_there_had_they_not_moved": "2.18 Å", "nearest_Ti_when_it_is_on_its_lattice_site": "7 at 2.35 to 2.55 Å"}, "size_correction_in_the_barrier_eV": -0.03, "by_the_learned_potential_alone": {"barrier_eV": 1.67, "energies_along_the_limiting_hop_without_size_correction_eV": [0.0, 0.32, 1.25, 1.7, 1.26, 0.34, 0.02], "limiting_hop_bows_by_Å": 0.0}}, "ground_state": {"method": "r²SCAN", "program": "dft", "energy_above_hull_meV_per_atom": 0, "magnetic_order": "none"}, "notes_on_the_results": {"notes": ["On the potential's vacancy and saddle, r²SCAN found forces of 0.13 eV/Å (rms). Relaxing them in r²SCAN moved atoms by up to 0.07 Å. That took 1 step for the vacancy and 1 step for the saddle.", "By the potential alone, on structures that it relaxed and with its size corrections, joining hops into one network in the bc plane takes 2.8 eV more than its own easiest path. That is in doubt, since it rests on a hop that lies at 5.87 eV in the smaller cell, and whose fall of 1.44 eV in the larger is too great to be relied on.", "Joining hops into one network in all three directions takes 5.53 eV, by a calculation that rests partly on structures which only the potential relaxed.", "In the supercell the potential has 1.70 eV for the saddle that limits its own easiest path, and on the same structures, with no atom moved, a second potential, PET-OMat, has 1.76 eV.", "The search follows a limited number of forms and hops, and can miss a lower path. Of 8 candidate hops, 4 were followed to a saddle."]}, "run_times": {"this_property": ["The learned potential PET-MAD, relaxations and nudged elastic bands for a vacancy's hops (63 atoms, at least 4 paths, minima and saddles relaxed again with 255 atoms): 47 min on 16 vCPUs (AMD EPYC).", "The learned potential PET-MAD, finite-difference Hessian to precondition DFT's steps, 2 runs (63 atoms): 51 to 56 s each on 4 vCPUs (AMD EPYC).", "r²SCAN single point, 4 runs (63 atoms, 96 k-points): 65 to 91 s each on 16 vCPUs (AMD EPYC), summing to 4.9 min.", "Together these used 14 vCPU-hours."]}}